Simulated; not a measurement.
{"material": "amorphous C₃₉B₃₁H₃₀ at 1.558 g/cm³", "family": "covalent amorphous films", "design": {"base": "C", "second": "H", "second_percent": 30, "third": "B", "third_percent": 31, "fourth": null, "fourth_percent": 0, "packing": 64}, "nominal_atomic_percent": {"B": 31.0, "C": 39.0, "H": 30.0}, "method": "One cell of this glass, which learned potentials quenched from the melt and DFT then relaxed. One cell's values scatter about the glass's. Springs hindered gas molecules from forming while it was hot, and where there is Si they also hinder any O from bonding to C or H. The density is an input. So fast a quench leaves far more dangling bonds than a real film has, and the composition may really crystallise or unmix. VASP then calculated the cells in r²SCAN+rVV10 at one k-point, without spin. A cell counts as relaxed if no force is over 0.15 eV/Å. A learned potential proposes how the ions follow a strain or a field, and directions in which it slides are pinned. That can leave one cell's modulus a fifth too high. The moduli are Voigt's averages, an upper bound. Neighbours are counted within 0.4 Å of the sum of their covalent radii but not across four-membered rings, and their means are over the atoms other than hydrogen. The mean bond length averages each kind of bond's median, and leaves out bonds to hydrogen. The formation energy is from the elements' crystals and molecules, whose runs had their own cutoff and k-meshes, with no correction. The electrons' responses are plain r²SCAN's. The spectrum is of independent electrons on a finer mesh, with the empty bands raised by HSE06's shift. The index is at 633 nm, from ε∞ in a finite field, with that spectrum's dispersion. A defect's absorption can pull a cell's index below √ε∞.", "check_against_measurements": {"summary": "Against measurements on deposited films, at their measured densities, this method's mean error, and its root-mean-square error in a change, were: Young's modulus 15% high and 31% (9 cases, and 4 with no value); index 31% high and 76% (10 cases, and 7 with no value); dielectric constant κ 4% low and 23% (13 cases, and 1 with no value). Over amorphous materials of all sorts, they were 1% high and 2% for 50 bond lengths, and 1% high and 13% for 53 coordination numbers. The index did no better than predicting no change. No formation energy or thermal conductivity was compared.", "properties": {"Young's modulus": {"bar": "missed, with an error in a change of 31%, against a bar of 22% and 143% for predicting no change", "least_change_taken_as_resolved": "37%"}, "dielectric constant κ": {"bar": "missed, with an error in a change of 23%, against a bar of 15% and 40% for predicting no change", "least_change_taken_as_resolved": "27%"}, "mean bond length": {"bar": "missed, with an error in a change of 2.7% among films, against a bar of 2% and 22% for predicting no change", "least_change_taken_as_resolved": "4%"}, "mean coordination number": {"bar": "missed, with an error in a change of 13% (15% among films), against a bar of 10% and 69% for predicting no change", "least_change_taken_as_resolved": "17%"}}, "failed": {"refractive index": "an error in a change of 76%, against a bar of 3.5% and 18% for predicting no change"}}, "atoms_in_the_cell": {"B": 39, "C": 50, "H": 39}, "density_g_per_cm3": 1.558, "youngs_modulus_gpa": 93.998, "mean_coordination": 3.708, "mean_bond_length_angstrom": 1.59, "formation_energy_ev_per_atom": 0.156, "pressure_gpa": -2.372, "static_dielectric_constant": 8.189, "refractive_index": 2.116, "bulk_modulus_gpa": 53.12, "shear_modulus_gpa": 39.001, "electronic_dielectric_constant": 6.608, "hse06_gap_between_levels_at_gamma_ev": 1.201, "failures": [], "structure_from_the_learned_potential": {"cubic_cell_side_angstrom": 10.42, "positions_angstrom": {"B": [[1.252, 1.127, 1.564], [6.818, 9.427, 5.29], [6.949, 3.595, 3.88], [2.594, 0.203, 0.555], [0.14, 0.04, 8.329], [7.735, 7.785, 5.844], [6.878, 8.767, 8.321], [4.598, 6.147, 3.206], [2.809, 1.022, 9.436], [4.209, 2.992, 3.985], [4.329, 8.807, 2.4], [4.242, 2.616, 0.885], [2.044, 1.623, 4.209], [4.075, 9.181, 6.528], [5.691, 8.034, 4.654], [2.899, 6.737, 1.479], [0.59, 0.295, 5.96], [9.025, 0.822, 2.166], [4.177, 0.909, 0.117], [0.515, 9.189, 1.484], [3.211, 4.25, 1.788], [5.018, 9.618, 8.946], [7.739, 10.146, 7.311], [9.523, 0.307, 0.233], [8.531, 6.029, 2.785], [9.575, 8.685, 6.833], [0.204, 6.597, 0.834], [7.341, 1.096, 3.775], [3.858, 1.006, 1.869], [6.452, 10.403, 1.9], [3.881, 2.381, 9.59], [2.25, 2.655, 9.834], [7.754, 8.162, 2.976], [9.026, 3.152, 5.551], [2.716, 3.346, 6.089], [10.124, 5.825, 4.924], [4.903, 6.941, 8.434], [4.769, 4.269, 7.804], [3.448, 2.646, 2.414]], "C": [[0.6, 1.444, 4.909], [5.631, 5.558, 8.139], [2.104, 9.221, 1.099], [10.139, 7.835, 1.676], [5.44, 3.852, 4.166], [4.015, 5.631, 1.827], [8.03, 10.27, 10.172], [1.558, 5.959, 1.192], [8.633, 2.373, 2.119], [7.632, 0.999, 6.389], [1.561, 9.295, 6.405], [0.186, 9.229, 5.782], [2.739, 0.134, 8.172], [1.467, 1.353, 10.362], [7.144, 0.543, 5.191], [0.225, 2.914, 5.355], [3.07, 8.293, 1.54], [9.246, 9.665, 7.981], [6.698, 0.06, 0.353], [8.205, 2.368, 6.694], [8.954, 5.267, 4.054], [2.746, 8.959, 5.799], [8.079, 9.609, 8.889], [6.785, 8.731, 6.768], [4.778, 5.12, 4.432], [10.338, 0.225, 1.661], [4.04, 5.393, 5.567], [4.688, 7.698, 3.505], [0.13, 0.969, 9.634], [2.266, 1.609, 2.648], [9.058, 7.46, 2.408], [3.624, 4.508, 6.688], [9.718, 6.061, 10.086], [8.292, 4.146, 4.537], [5.442, 8.684, 6.028], [4.962, 2.875, 8.513], [8.899, 7.263, 6.731], [5.656, 8.172, 9.066], [1.473, 10.242, 7.51], [3.915, 9.886, 7.885], [7.233, 8.059, 4.427], [1.173, 3.306, 6.512], [7.299, 2.446, 2.9], [1.726, 4.623, 1.417], [3.227, 2.301, 5.027], [4.914, 10.33, 2.509], [1.13, 6.189, 4.397], [5.471, 0.108, 10.086], [9.796, 6.054, 6.442], [7.829, 0.034, 2.747]], "H": [[9.253, 5.185, 6.838], [8.821, 2.276, 7.593], [0.288, 6.159, 7.035], [6.196, 5.794, 7.213], [3.804, 1.584, 5.643], [10.065, 6.59, 9.189], [6.408, 5.378, 8.888], [7.59, 5.595, 2.161], [5.935, 2.855, 9.012], [8.435, 7.087, 7.707], [6.467, 2.304, 2.199], [9.848, 4.998, 9.885], [1.633, 5.337, 3.935], [2.967, 5.131, 7.32], [0.502, 3.54, 4.493], [1.078, 6.947, 3.612], [1.088, 2.555, 7.306], [4.887, 5.674, 1.15], [2.612, 8.533, 4.813], [4.979, 0.079, 3.592], [10.318, 1.103, 4.14], [3.721, 7.035, 8.235], [0.901, 3.919, 1.354], [5.938, 7.974, 10.108], [6.934, 8.173, 2.09], [3.683, 6.418, 5.649], [0.155, 8.814, 4.775], [5.002, 2.097, 7.74], [5.32, 3.138, 0.883], [0.884, 4.245, 6.976], [3.679, 7.653, 3.968], [1.65, 3.564, 9.369], [8.26, 9.552, 3.231], [7.35, 2.987, 6.993], [8.663, 6.305, 10.2], [10.103, 1.918, 9.286], [1.74, 6.565, 5.212], [8.518, 2.789, 1.11], [9.413, 2.986, 2.587]]}}, "structure_relaxed_by_dft": {"cubic_cell_side_angstrom": 10.42, "positions_angstrom": {"B": [[1.232, 1.152, 1.58], [6.727, 9.525, 5.278], [7.009, 3.573, 3.895], [2.565, 0.205, 0.63], [0.118, 0.068, 8.312], [7.736, 7.859, 5.865], [6.829, 8.799, 8.312], [4.672, 6.163, 3.177], [2.789, 1.002, 9.477], [4.283, 2.89, 4.096], [4.34, 8.813, 2.401], [4.275, 2.576, 0.929], [2.04, 1.6, 4.207], [4.06, 9.216, 6.524], [5.71, 8.097, 4.643], [2.897, 6.736, 1.466], [0.607, 0.268, 5.953], [9.018, 0.817, 2.144], [4.142, 0.889, 0.18], [0.46, 9.124, 1.467], [3.226, 4.257, 1.741], [4.969, 9.568, 8.995], [7.795, 10.221, 7.269], [9.497, 0.289, 0.257], [8.415, 6.075, 2.869], [9.562, 8.679, 6.88], [0.213, 6.546, 0.76], [7.304, 1.148, 3.765], [3.853, 1.03, 1.928], [6.417, 0.054, 1.919], [3.873, 2.37, 9.644], [2.204, 2.628, 9.863], [7.782, 8.226, 2.989], [9.056, 3.155, 5.601], [2.698, 3.356, 6.109], [10.168, 5.856, 4.904], [4.983, 6.909, 8.364], [4.722, 4.241, 7.814], [3.483, 2.677, 2.456]], "C": [[0.599, 1.427, 4.917], [5.616, 5.476, 8.221], [2.081, 9.204, 1.129], [10.085, 7.769, 1.569], [5.476, 3.771, 4.185], [4.038, 5.647, 1.823], [7.982, 10.311, 10.176], [1.6, 5.973, 1.056], [8.667, 2.381, 2.091], [7.62, 1.066, 6.395], [1.556, 9.31, 6.395], [0.173, 9.194, 5.815], [2.726, 0.137, 8.197], [1.437, 1.329, 10.38], [7.106, 0.625, 5.186], [0.228, 2.89, 5.389], [3.058, 8.299, 1.571], [9.209, 9.734, 7.959], [6.65, 0.132, 0.383], [8.169, 2.445, 6.722], [8.952, 5.288, 4.11], [2.741, 8.995, 5.772], [8.042, 9.661, 8.908], [6.786, 8.838, 6.777], [4.868, 5.11, 4.366], [10.343, 0.215, 1.686], [4.157, 5.383, 5.508], [4.727, 7.717, 3.496], [0.12, 0.902, 9.658], [2.272, 1.58, 2.658], [8.997, 7.455, 2.362], [3.635, 4.519, 6.633], [9.708, 5.917, 10.08], [8.323, 4.137, 4.578], [5.436, 8.795, 5.996], [4.895, 2.844, 8.492], [8.878, 7.269, 6.751], [5.65, 8.121, 9.087], [1.47, 10.27, 7.503], [3.906, 9.856, 7.901], [7.261, 8.144, 4.457], [1.176, 3.262, 6.565], [7.326, 2.507, 2.839], [1.773, 4.629, 1.303], [3.208, 2.275, 5.049], [4.906, 10.339, 2.548], [1.176, 6.138, 4.341], [5.41, 0.068, 10.138], [9.872, 6.146, 6.416], [7.818, 0.083, 2.752]], "H": [[9.403, 5.217, 6.797], [8.725, 2.374, 7.667], [0.373, 6.293, 6.998], [6.173, 5.715, 7.281], [3.696, 1.589, 5.777], [9.935, 6.46, 9.15], [6.396, 5.253, 8.962], [7.384, 5.675, 2.372], [5.901, 2.782, 8.933], [8.405, 7.055, 7.718], [6.49, 2.356, 2.142], [9.92, 4.862, 9.869], [1.613, 5.276, 3.827], [2.987, 5.206, 7.213], [0.5, 3.536, 4.539], [1.13, 6.917, 3.568], [1.094, 2.489, 7.341], [4.887, 5.721, 1.114], [2.609, 8.512, 4.81], [4.97, 0.043, 3.643], [10.3, 1.101, 4.15], [3.935, 7.088, 7.805], [0.925, 3.94, 1.253], [6.03, 7.92, 10.1], [6.928, 8.254, 2.126], [3.897, 6.434, 5.626], [0.133, 8.771, 4.808], [4.844, 2.058, 7.719], [5.358, 3.089, 0.885], [0.877, 4.19, 7.06], [3.713, 7.64, 3.951], [1.613, 3.511, 9.333], [8.242, 9.636, 3.319], [7.3, 3.089, 6.931], [8.637, 6.065, 10.263], [10.031, 1.834, 9.326], [1.855, 6.468, 5.128], [8.586, 2.79, 1.072], [9.461, 2.97, 2.573]]}}, "run_times": ["melt and quenches on learned NEPs in LAMMPS, and an anneal on PET-MAD-S 1.6, 6 runs (127 to 128 atoms): 6,416 to 11,173 s each on 4 vCPUs (AMD EPYC).", "r²SCAN+rVV10 relaxation in VASP, 6 runs (127 to 128 atoms): 542 to 2,592 s each on 16 vCPUs (AMD EPYC, Intel Xeon).", "r²SCAN response to a field in VASP, 3 runs (128 atoms): 1,281 to 3,494 s each on 16 vCPUs (AMD EPYC).", "r²SCAN+rVV10 force constants in VASP, 3 runs (128 atoms): 472 to 1,362 s each on 16 vCPUs (AMD EPYC).", "r²SCAN+rVV10 elastic constants in VASP, 6 runs (127 to 128 atoms): 1,069 to 1,548 s each on 16 vCPUs (AMD EPYC).", "HSE06 levels in VASP, 4 runs (128 atoms): 91 to 112 s each on 16 vCPUs (AMD EPYC).", "r²SCAN optical spectrum in VASP, 4 runs (128 atoms): 300 to 413 s each on 16 vCPUs (AMD EPYC, Intel Xeon).", "r²SCAN response to a field in VASP, with no result: 83 s on 16 vCPUs (AMD EPYC)."]}